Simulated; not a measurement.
{"formula": "Bi3Te2S", "space_group": "P-3m1", "property": "dilute substitutional solute", "of": {"solute": "Mn"}, "method": {"name": "r²SCAN+rVV10 supercell, relaxed in a fixed cell and corrected for its strain", "program": "dft", "known_error": "In pure non-magnetic metals, plain r²SCAN missed 22 measured heats of solution by 0.13 eV on average and up to 0.5, 32 changes of volume by 0.6 Å³ and up to 3.8, with transition metals' the worst, and 18 bindings with a vacancy by 0.07 eV and up to 0.2, and all three heats at saturation were 0.3 to 0.7 eV too high; no compound was checked."}, "notes": ["One atom of Mn took the place of one of Bi or S or Te in a supercell of 84 atoms that repeats every 11.4 Å, and the atoms were relaxed in the fixed cell. Each of six unlike sites was calculated.", "An element's sites are numbered in the order in which the structure lists them.", "The values leave out spin–orbit coupling.", "The remaining notes are on the crystal's structure and ground state.", "The ground state's two gaps alone don't show whether spin–orbit coupling has inverted the bands."], "caution": "Some of these results are doubtful; see the notes after them.", "structure": {"cell": {"a": 4.317, "c": 24.045}, "sites": [["Bi", "2c", 0, 0, 0.1038], ["Bi", "2d", "1/3", "2/3", 0.2764], ["Bi", "2d", "1/3", "2/3", 0.5354], ["Te", "2c", 0, 0, 0.3502], ["Te", "2d", "1/3", "2/3", 0.8092], ["S", "2d", "1/3", "2/3", 0.0529]], "relaxed_in": "r²SCAN+rVV10", "starting_structure": "a calculated one from the Materials Project"}, "values": {"replaces": "Bi", "site": ["Bi", "2c", 0, 0, 0.1038], "heat_of_solution_from_its_element_eV": -0.84, "chemical_potential_of_the_replaced_atom_for_that_heat_from_its_element_eV": 0.0, "heat_of_solution_at_saturation_eV": 0.61, "change_of_volume_Å3_per_solute_atom": -10.9, "solute_moment_μB": 4.3}, "ground_state": {"method": "r²SCAN+rVV10", "program": "dft", "energy_above_hull_meV_per_atom": 53, "magnetic_order": "none"}, "notes_on_the_results": {"notes": ["Its heat of solution on Bi1 is −0.84 eV, counted from antiferromagnetic δ-Mn (space group Im-3m, lower in r²SCAN+rVV10 than its usual form), so dissolving it gives off heat. By these energies the host lies above a mixture of other phases, and so can't grow in equilibrium. The conditions that those would set stand in for its growth, with a chemical potential, counted from the element at 0 K, of 0.00 eV for Bi. The heat would be −0.62 eV on Bi2, 0.00 eV on S, 1.12 eV on Bi3, 1.29 eV on Te1 and 1.56 eV on Te2. At saturation the heat on Bi1 is 0.61 eV, with chemical potentials, counted from the elements at 0 K, of −1.46 eV for Mn and 0.00 eV for Bi, in equilibrium with solid Bi₂S₃ from the Materials Project, solid Bi₄Te₃ from the Materials Project, solid Bi₂Te₂S from the Materials Project and solid Bi₂MnS₄ (structure by analogy). That heat depends on how stable solid Bi₂MnS₄ really is, for which only a predicted structure was used. The higher the heat at saturation, the less dissolves. The host lies 53 meV per atom above its competing phases of other formulas, and is taken as level with them for the chemical potentials, which is a convention: setting them by the host and some of those phases could move a heat by many times that much.", "With the Mn on Bi1, relaxing moves the nearest atoms: 3 S by 0.19 Å inwards; 3 Te by 0.06 Å inwards. The Mn ends 0.34 Å off the site, and as nearest neighbours has 3 S at 2.45 Å and 3 Te at 3.43 Å. By the cell's stress and the host's bulk modulus, each atom of Mn would shrink the crystal by 10.9 Å³, or 34% of a mean atom's volume. The Mn has a moment of 4.26 μB. A real solute's may fluctuate or be screened, which this calculation can't show, and its size and heat depend on it. The cell has a net moment of 4.99 μB, along the solute's.", "On Bi2 the Mn would change the volume by −12.7 Å³, has a moment of 4.46 μB, and has 6 Te at 2.90 to 3.01 Å. On S it would change the volume by −2.3 Å³, ends 0.99 Å off the site, has a moment of 3.97 μB, and has 3 S at 2.51 Å. On Bi3 it would change the volume by −17.3 Å³, ends 0.63 Å off the site, has a moment of 4.26 μB, and has 3 Bi at 2.92 Å and 3 Te at 3.11 Å. On Te1 it would change the volume by −13.6 Å³, ends 0.60 Å off the site, has a moment of 4.24 μB, and has 6 Bi at 3.00 to 3.14 Å.", "With the Mn on Te2, a check fails. It seems to shift the Fermi level of so small a supercell, which can make its energy far too high. That bears only on a much dearer site's figure.", "No site between the atoms was calculated. Each cell was relaxed again after the Mn had been pushed 0.3 Å off its place, so that no symmetry could hold it. That gained no more than 0.02 eV. A lower form may still have been missed. Zero-point motion and the entropy of vibrations are left out.", "Only the neutral solute was calculated. The host's bands only touch or overlap slightly, so the real crystal may have a gap, and a charged solute may then cost less.", "The remaining notes are on the crystal's structure and ground state.", "Another structure of this formula, one built by analogy with a form of Bi₃Te₂Se, in space group P-3m1 too but with its atoms arranged differently, lies 48 meV per atom below the crystal.", "The ground state's bands, in r²SCAN+rVV10, touch or overlap only slightly, and that functional can close a real gap."]}, "run_times": {"this_property": ["Choice of a supercell: 1 s on 16 vCPUs (AMD EPYC).", "r²SCAN+rVV10 single point (12 atoms, 168 k-points): 24 s on 16 vCPUs (AMD EPYC).", "r²SCAN+rVV10 single point, 14 runs: from 18 s (12 atoms, 168 k-points) to 8.2 min (84 atoms, 24 k-points, spin-polarised) on 16 vCPUs (AMD EPYC), summing to 54 min.", "r²SCAN+rVV10 relaxation in a fixed cell, 24 runs (84 atoms, 4 k-points): from 59 s (5 steps) to 9.3 min (26 steps) on 16 vCPUs (AMD EPYC), summing to 76 min.", "Together these used 35 vCPU-hours.", "Its runs, timed or not, include those on the perfect crystal, but not any shared ones behind its elements' energies and its competing phases."]}}